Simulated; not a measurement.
{"formula": "La4Y5", "space_group": "I4/mmm", "property": "magnetic moments under pressure", "method": {"name": "r²SCAN, from cells of slightly less and more volume with the shape and atoms relaxed, at 0 K", "program": "dft", "known_error": "In our tests of r²SCAN on three strongly magnetic metals, the net moment's fall with pressure was within 12% of the measured one in two of them, but three times too small in YFe₂, and in 29 crystals whose d ln m/d ln V was 1 or more, another meta-GGA found no magnetic order in half, and typically differed by a factor of two in the rest."}, "notes": ["The remaining notes are on the crystal's structure and ground state.", "r²SCAN can give a metal moments that are too large, or that the real one lacks, and can choose the wrong order."], "structure": {"cell": {"a": 10.974, "c": 5.366}, "sites": [["La", "8h", 0.3355, 0.3355, 0], ["Y", "2a", 0, 0, 0], ["Y", "8i", 0.3383, 0, 0]], "relaxed_in": "r²SCAN", "starting_structure": "a calculated one from the Alexandria database"}, "values": {"log_moment_slope_with_log_volume": 1.77, "hydrostatic_bulk_modulus_GPa": 30.5}, "ground_state": {"method": "r²SCAN", "program": "dft", "energy_above_hull_meV_per_atom": 36, "magnetic_order": "ferrimagnetic"}, "notes_on_the_results": {"notes": ["With 2% less and more volume (steps of 0.02 in ln V), and the shape and atoms relaxed, in the same magnetic order, the pressure changes by +0.62 and −0.60 GPa, which is a bulk modulus of 30.5 GPa. Each 1% of volume changes a by 0.35% and c by 0.30%.", "The integral of the spin density's size, which is 0.73 μB per atom, changes by −3.78% when squeezed and by +3.31% when stretched, so d ln m/d ln V is 1.77. The net moment changes by −0.022 and +0.013 μB per formula unit."]}, "run_times": {"this_property": ["r²SCAN relaxation in a fixed cell, 7 runs (9 atoms, 320 k-points, spin-polarised): from 24 s to 48 s (both of those: 1 step) on 16 vCPUs, summing to 3.9 min."]}}